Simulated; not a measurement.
{"formula": "La8FeRh2", "space_group": "C2/m", "property": "relaxed structure and formation energy", "method": {"name": "r²SCAN", "program": "dft", "known_error": "On magnetic metals in our tests, it missed measured formation enthalpies by 0.08 eV per atom and volumes by 2% on average. Its competing phases and elements may have used any of our builds. Put on one zero, their energies agreed within 0.13 meV per atom in nine of ten, but about one magnetic run in fifty ended in another state."}, "notes": ["A learned potential took the relaxation's first steps, and DFT finished it. No distortion of lower symmetry was looked for, except any that an order of spins or orbitals brings, so the crystal may be unstable against one.", "The hull is built from a list of measured and predicted phases of these elements, in the same method. Most of those were relaxed by a learned potential and then loosely by DFT, which in a few left the potential's cell as it was.", "In our tests the cohesive energies of 22 transition metals missed by 0.4 eV per atom on average, and a compound carries its elements' errors in proportion.", "The states at the Fermi level are averaged over about 0.1 eV.", "A label such as La1 counts that element's sites, in the structure's order.", "The formation energy is relative to double hcp La, ferromagnetic bcc Fe and fcc Rh.", "Our list of phases has no other structure of this formula, so none was compared.", "r²SCAN puts the magnetic metals Cr, Fe and Co too low in energy beside many of their compounds, so one that has been made can seem unstable, most of all where that element is among its competing phases. In our tests, the formation energies of CoSb, Co₂P, Zr₂Co, HfCo₂, FeGe, FeSi and Cr₃Si lay about 0.1 to 0.2 eV per atom above measured ones, but those of Pt's alloys with Cr or Fe (CrPt₃, FePt, FePt₃ and Fe₃Pt) lay about as far below.", "r²SCAN can give a metal moments that are too large, or that the real one lacks, and can choose the wrong order."], "structure": {"cell": {"a": 13.38, "b": 7.27, "c": 7.416, "beta": 91.52}, "sites": [["La", "4i", 0.203, 0, 0.8891], ["La", "4i", 0.2919, 0, 0.4043], ["La", "8j", 0.0366, 0.2463, 0.2495], ["Fe", "2a", 0, 0, 0], ["Rh", "4i", 0.1167, 0, 0.553]], "relaxed_in": "r²SCAN", "before_relaxation": {"source": "a calculated one from the Alexandria database", "space_group": "C2/m", "cell": {"a": 13.236, "b": 7.21, "c": 7.43, "beta": 91}, "sites": [["La", "4i", 0.2039, 0, 0.8919], ["La", "4i", 0.2955, 0, 0.4017], ["La", "8j", 0.0385, 0.25, 0.2495], ["Fe", "2a", 0, 0, 0], ["Rh", "4i", 0.1144, 0, 0.5546]]}}, "values": {"formation_energy_eV_per_atom": -0.205, "energy_above_hull_meV_per_atom": 142, "cohesive_energy_eV_per_atom": 4.48, "band_gap_eV": 0.0, "states_at_fermi_level_per_eV_per_atom": 0.92, "unenhanced_sommerfeld_coefficient_mJ_per_K2_per_mol_of_atoms": 2.16, "density_g_per_cm3": 6.32, "volume_Å3_per_atom": 32.78, "magnetic_order": "antiferromagnetic", "kind_of_order_is_decided_in_this_method": true, "net_moment_μB_per_formula_unit": 0.0, "dimensions_of_bonding": 3, "is_polar": false, "nearest_neighbours_Å": {"La–Fe": 2.61, "La–Rh": 2.62}, "neighbours": {"La1": "1 Rh at 2.72 Å, 1 Fe at 2.86 Å (Rh–La–Fe 83°) and 6 La at 3.79 to 3.97 Å", "La2": "1 Rh at 2.62 Å and 10 La at 3.82 to 4.07 Å [2 more Rh at 3.85 Å]", "La3": "1 Fe at 2.61 Å, 2 Rh at 3.05 and 3.12 Å and 10 La at 3.58 to 4.10 Å", "Fe": "6 La (4 at 2.61 and 2 at 2.86 Å) [octahedron, angles 87 to 93°]", "Rh": "6 La (2 at 2.62 to 2.72 and 4 at 3.05 to 3.12 Å, the nearest two 91° apart) and 1 Rh at 3.20 Å"}, "shortest_distances_of_other_pairs_Å": {"Fe–Rh": 3.7}, "lowest_mixture_of_other_formulas": [{"formula": "La7Rh3", "space_group": "P6_3mc", "share_of_atoms": 0.606, "formation_energy_eV_per_atom": -0.572, "structure_is_from": "the Materials Project"}, {"formula": "La", "share_of_atoms": 0.303}, {"formula": "Fe", "share_of_atoms": 0.091}], "energy_above_that_mixture_meV_per_atom": 142}, "run_times": {"relaxation_and_ground_state": ["The learned potential PET-OMat, first guess at the structure, which DFT may not use (11 atoms): 15 s on 4 vCPUs (AMD EPYC).", "r²SCAN single point, 2 runs (11 atoms): 16 s (90 k-points, light settings) and 30 s (36 k-points, spin-polarised) on 4 vCPUs (AMD EPYC).", "r²SCAN single point, 19 runs (spin-polarised): from 13 s (11 atoms, 96 k-points, light settings) to 2.4 min (22 atoms, 128 k-points) on 16 vCPUs, summing to 21 min.", "r²SCAN relaxation, 8 runs: from 37 s (11 atoms, 120 k-points, 5 steps) to 2.0 min (22 atoms, 60 k-points, spin-polarised, 6 steps) on 16 vCPUs, summing to 12 min.", "r²SCAN single point with band energies, 2 runs (22 atoms, 128 k-points, bands at 121 k-points, spin-polarised): 3.2 to 3.6 min each on 16 vCPUs.", "Together these used 10 vCPU-hours."]}}